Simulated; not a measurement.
{"formula": "CaNpS3", "space_group": "Pnma", "property": "Bader charges", "method": {"name": "r²SCAN, with Bader's analysis of the density", "program": "our DFT code", "known_error": "In our tests on over 100 crystals, our DFT code's and VASP's mean charges of an element differed by 0.01 e in the median, and by about 0.3 e at most, in perchlorates, where our DFT code's match a calculation with all the electrons."}, "notes": ["Sites are numbered by element in the order of the structure's list, and are given only where an element's atoms differ by 0.05 e or more.", "A Bader charge is not an oxidation state: in a salt it's usually smaller, and in an alloy it also counts how the atoms share the space.", "Our own script averages the atoms' charges, and gives any maximum of the density on a bond between two like atoms of a non-metal or metalloid to those atoms.", "The values leave out spin–orbit coupling.", "The remaining notes are on the crystal's structure and ground state.", "A partly filled 5f shell has several states in r²SCAN, and a calculation can end in one that is up to 0.1 eV per atom above the lowest, with another gap and another ranking of the magnetic orders.", "The ground state's moments on neptunium are the spins alone, without the orbital moments that spin–orbit coupling brings. The real moments on neptunium, and their order, may be quite different, or they may vanish.", "r²SCAN puts the filled 5f levels of neptunium too high and the empty ones too low, so the real gap may be much wider than r²SCAN's.", "r²SCAN can choose the wrong magnetic order, or give one to a crystal that really has none."], "caution": "The crystal's structure or ground state is in some doubt; see the notes after the results.", "structure": {"cell": {"a": 7.521, "b": 4.002, "c": 15.181}, "sites": [["Ca", "4c", 0.1094, 0.25, 0.2149], ["Np", "4c", 0.2632, 0.25, 0.9592], ["S", "4c", 0.0137, 0.25, 0.4042], ["S", "4c", 0.1707, 0.25, 0.7869], ["S", "4c", 0.3735, 0.25, 0.5611]], "relaxed_in": "r²SCAN", "starting_structure": "a calculated one from the Alexandria database"}, "values": {"mean_charges_e": {"Ca": 1.54, "Np": 2.05, "S": -1.2}, "charges_of_unlike_sites_e": {"S1": -1.12, "S2": -1.3, "S3": -1.16}, "mean_basin_volumes_Å3": {"Ca": 13.6, "Np": 18.8, "S": 27.3}}, "ground_state": {"method": "r²SCAN", "program": "our DFT code", "energy_above_hull_meV_per_atom": 42, "magnetic_order": "ferromagnetic", "kind_of_order_is_decided_in_this_method": false}, "notes_on_the_results": {"notes": ["The remaining notes are on the crystal's structure and ground state.", "The magnetic order is undecided, since the states that were compared may fill their orbitals differently."]}, "run_times": {"this_property": ["Our DFT code, r²SCAN single point with Bader charges (20 atoms, 80 k-points, spin-polarised): 9.8 min on 16 vCPUs (Intel Xeon)."]}}